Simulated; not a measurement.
{"formula": "TaVMoO6", "space_group": "P-31c", "property": "magnetic ordering temperature, exchange couplings and magnons", "method": {"name": "r²SCAN linear response, with a classical Monte Carlo", "program": "The DFT code and UppASD 6.0.2"}, "notes": ["These values belong to the calculated collinear order, which may well not be the real one, and another order would have others.", "The spins are turned slightly, with all the electrons free to relax, and the energy is mapped on E = −Σ J e·e over pairs of unit vectors, so a positive J favours parallel spins.", "The response leaves out the U with which the crystal was relaxed.", "The Curie–Weiss temperature is much rougher than an ordering temperature, and can have the wrong sign where couplings compete.", "A coupling's neighbours are the number of such pairs that an atom of its first site has, on average.", "The values leave out spin–orbit coupling.", "The remaining notes are on the crystal's structure and ground state.", "r²SCAN+U can choose the wrong magnetic order, or give one to a crystal that really has none."], "caution": "Some of these results are doubtful; see the notes after them.", "values": {"curie_temperature_K": 324, "mean_field_temperature_K": 471, "curie_weiss_temperature_K": 470, "model_keeps_the_order": true, "magnon_bandwidth_meV": 237, "spin_wave_stiffness_meV_Å2": 210, "exchange_stiffness_pJ_per_m": 3.4, "mean_spins_with_what_they_induce_μB": {"V": 1.93, "Mo": 2.07}, "chief_couplings": [{"pair": "V–Mo", "distance_Å": 3.69, "neighbours": 6, "J_meV": 19.8}, {"pair": "Mo–Mo", "distance_Å": 4.5, "neighbours": 2, "J_meV": 11.0}, {"pair": "Mo–Mo", "distance_Å": 5.06, "neighbours": 6, "J_meV": 1.1}, {"pair": "V–V", "distance_Å": 5.36, "neighbours": 6, "J_meV": -1.5}, {"pair": "V–V", "distance_Å": 7.37, "neighbours": 6, "J_meV": -1.3}]}, "structure": {"cell": {"a": 5.058, "c": 8.998}, "sites": [["Ta", "2c", "1/3", "2/3", 0.25], ["V", "2d", "2/3", "1/3", 0.25], ["Mo", "2b", 0, 0, 0], ["O", "12i", 0.0034, 0.335, 0.1311]], "relaxed_in": "r²SCAN+U (U = 1 eV on V and 2.7 eV on Mo)", "starting_structure": "a calculated one from the Alexandria database"}, "ground_state": {"method": "r²SCAN+U", "program": "dft", "energy_above_hull_meV_per_atom": 74, "magnetic_order": "ferromagnetic", "kind_of_order_is_decided_in_this_method": false}, "notes_on_the_results": {"notes": ["An oxide or a halide without a gap is often a false metal, whose couplings can be far from the real crystal's.", "In this calculation it is a metal. The moment on Ta (0.20 μB) counts as induced, and not as a spin. Induced moments are by Hirshfeld's partitioning.", "All of one atom's couplings add up to: V +103, Mo +139 meV. The model fades them out between 12 and 24 Å, and each sum is of the faded ones, though the chief couplings are given whole.", "In the model this order is stable against every small turn, so no spiral, canting or other order lies lower.", "The magnons are from linear spin-wave theory without anisotropy. Their stiffness is the geometric mean of three principal values that run from 190 to 250 meV Å². The higher magnons would be broadened by the electrons' spin flips.", "The response is on a k-mesh of 600 points, with a smearing of 0.1 eV.", "A metal's distant couplings converge slowly. In our test on 142 metals of up to 16 atoms, by the force theorem, a k-mesh 1.5 times as fine, with the couplings faded out by 36 Å, changed the mean-field temperature by a median 1%. It changed those stiffnesses and magnon speeds that we would give as values by a median 3%, and one in ten by over 14%, and it reversed the order's stability against small turns in 9 of the metals.", "The remaining notes are on the crystal's structure and ground state.", "The ground state's band gap isn't given, since it didn't pass our checks.", "The gap with spin–orbit coupling isn't given, since it didn't pass our checks.", "The magnetic order is undecided, since the lowest states are too close to rank with confidence.", "The V and Mo ions lie on a symmetry axis and, by a rough count from the net moment, may have their d level partly filled, and no run started from a Jahn–Teller distortion that alternates from ion to ion. So r²SCAN+U could have missed a gap that needs such a distortion, or an order of the orbitals or charges."]}, "run_times": {"this_property": ["r²SCAN single point (18 atoms, 75 k-points, spin-polarised, light settings): 15 s on 4 vCPUs (AMD EPYC).", "r²SCAN single point with exchange couplings (18 atoms, 600 k-points, spin-polarised): 8.9 min on 8 vCPUs (Intel Xeon).", "UppASD, classical Heisenberg Monte Carlo temperature scan with the model's ground state and spin waves (4 spins and 2,378 couplings per cell, supercells of some thousands of spins): 6.0 min on 2 vCPUs (AMD EPYC).", "Together these used 84 vCPU-minutes."]}}